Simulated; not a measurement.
{"formula": "Sr2DyNbO6", "space_group": "P2_1/c", "property": "infrared spectrum", "method": {"name": "r²SCAN, from the harmonic vibrations at Γ and the Born charges", "program": "our DFT code", "known_error": "In our tests of r²SCAN on 200 measured infrared and Raman lines of 41 crystals, half of the frequencies were within 1.6% and nine in ten within 7%, soft ones worst, but no intensity was compared with a measurement; none of those tests used our PAW files with 4f in the core."}, "notes": ["By symmetry, the optical modes are 12Ag + 12Bg, seen in Raman spectra alone; and 17Au + 16Bu, seen in infrared spectra alone.", "Only a few kinds of bond are examined in naming a mode's motion, so it may also stretch others.", "The lines are at their harmonic, transverse frequencies. Stability away from Γ wasn't calculated. Intensities are areas, averaged over directions and for a mole of the formula as it's written. A relative one has the largest as 100, and is null where symmetry forbids the line. Brackets give the direction of the field that is absorbed. Only the main shares of the kinetic energy are given.", "The remaining notes are on the crystal's structure and ground state.", "Dy is calculated as trivalent, with its 4f electrons held in the core, so their moment and levels are left out. Its PAW file is pslibrary's, regenerated with an added f projector that was set by agreement with VASP.", "The gap in r²SCAN is usually too narrow, but the 4f levels that are left out, above all Pr's and Tb's, can really lie inside a wide gap, and make the real one narrower still."], "caution": "Some of these results are doubtful; see the notes after them.", "structure": {"cell": {"a": 5.806, "b": 5.887, "c": 10.067, "beta": 125.01}, "sites": [["Sr", "4e", 0.2583, 0.0375, 0.7496], ["Dy", "2a", 0, 0, 0], ["Nb", "2d", 0.5, 0, 0.5], ["O", "4e", 0.1837, 0.0243, 0.2654], ["O", "4e", 0.2676, 0.6968, 0.0416], ["O", "4e", 0.351, 0.2253, 0.0453]], "relaxed_in": "r²SCAN", "starting_structure": "a calculated one from the Open Quantum Materials Database"}, "values": {"infrared_active_lines": 33, "strongest_line_cm-1": 499, "its_intensity_km_per_mol": 1318, "total_intensity_km_per_mol": 12265, "highest_polar_longitudinal_frequency_cm-1": 703, "lines": [{"frequency_cm-1": 85, "symmetry": "Au (∥ b)", "relative_intensity": 0, "raman_active": false, "kinetic_energy": "Dy 42%, Sr 37%"}, {"frequency_cm-1": 87, "symmetry": "Bu (⊥ b)", "relative_intensity": 5, "raman_active": false, "kinetic_energy": "Sr 50%, Dy 40%"}, {"frequency_cm-1": 98, "symmetry": "Au (∥ b)", "relative_intensity": 3, "raman_active": false, "kinetic_energy": "Sr 71%"}, {"frequency_cm-1": 105, "symmetry": "Bu (⊥ b)", "relative_intensity": 7, "raman_active": false, "kinetic_energy": "Nb 33%, Sr 31%, O 19%"}, {"frequency_cm-1": 105, "symmetry": "Ag", "relative_intensity": null, "raman_active": true, "kinetic_energy": "Sr 62%, O 38%"}, {"frequency_cm-1": 111, "symmetry": "Ag", "relative_intensity": null, "raman_active": true, "kinetic_energy": "Sr 79%, O 21%"}, {"frequency_cm-1": 113, "symmetry": "Au (∥ b)", "relative_intensity": 0, "raman_active": false, "kinetic_energy": "Dy 73%, Nb 18%"}, {"frequency_cm-1": 116, "symmetry": "Au (∥ b)", "relative_intensity": 0, "raman_active": false, "kinetic_energy": "Sr 52%, Dy 27%, Nb 16%"}, {"frequency_cm-1": 118, "symmetry": "Bg", "relative_intensity": null, "raman_active": true, "kinetic_energy": "Sr 94%"}, {"frequency_cm-1": 121, "symmetry": "Bu (⊥ b)", "relative_intensity": 24, "raman_active": false, "kinetic_energy": "Sr 49%, O 23%, Dy 22%"}, {"frequency_cm-1": 126, "symmetry": "Ag", "relative_intensity": null, "raman_active": true, "kinetic_energy": "Sr 94%"}, {"frequency_cm-1": 141, "symmetry": "Bg", "relative_intensity": null, "raman_active": true, "kinetic_energy": "Sr 94%"}, {"frequency_cm-1": 142, "symmetry": "Bu (⊥ b)", "relative_intensity": 9, "raman_active": false, "kinetic_energy": "Sr 56%, Dy 24%, O 15%"}, {"frequency_cm-1": 143, "symmetry": "Au (∥ b)", "relative_intensity": 12, "raman_active": false, "kinetic_energy": "Sr 63%, Dy 21%"}, {"frequency_cm-1": 152, "symmetry": "Bg", "relative_intensity": null, "raman_active": true, "kinetic_energy": "Sr 55%, O 45%"}, {"frequency_cm-1": 155, "symmetry": "Bg", "relative_intensity": null, "raman_active": true, "kinetic_energy": "O 57%, Sr 43%", "motion": "turns NbO₆ groups"}, {"frequency_cm-1": 164, "symmetry": "Bg", "relative_intensity": null, "raman_active": true, "kinetic_energy": "O 96%", "motion": "turns NbO₆ groups"}, {"frequency_cm-1": 164, "symmetry": "Au (∥ b)", "relative_intensity": 60, "raman_active": false, "kinetic_energy": "O 51%, Dy 27%"}, {"frequency_cm-1": 168, "symmetry": "Bu (⊥ b)", "relative_intensity": 56, "raman_active": false, "kinetic_energy": "Dy 55%, O 34%"}, {"frequency_cm-1": 173, "symmetry": "Bu (⊥ b)", "relative_intensity": 88, "raman_active": false, "kinetic_energy": "O 54%, Dy 36%"}, {"frequency_cm-1": 179, "symmetry": "Ag", "relative_intensity": null, "raman_active": true, "kinetic_energy": "Sr 56%, O 44%"}, {"frequency_cm-1": 183, "symmetry": "Au (∥ b)", "relative_intensity": 5, "raman_active": false, "kinetic_energy": "O 70%, Dy 20%"}, {"frequency_cm-1": 194, "symmetry": "Au (∥ b)", "relative_intensity": 21, "raman_active": false, "kinetic_energy": "O 58%, Nb 22%, Dy 19%"}, {"frequency_cm-1": 199, "symmetry": "Bu (⊥ b)", "relative_intensity": 15, "raman_active": false, "kinetic_energy": "O 47%, Nb 23%, Dy 16%"}, {"frequency_cm-1": 228, "symmetry": "Ag", "relative_intensity": null, "raman_active": true, "kinetic_energy": "O 95%", "motion": "turns NbO₆ groups"}, {"frequency_cm-1": 230, "symmetry": "Au (∥ b)", "relative_intensity": 0, "raman_active": false, "kinetic_energy": "O 74%, Nb 20%", "motion": "bends NbO₆ groups"}, {"frequency_cm-1": 241, "symmetry": "Bu (⊥ b)", "relative_intensity": 7, "raman_active": false, "kinetic_energy": "O 76%", "motion": "bends NbO₆ groups"}, {"frequency_cm-1": 242, "symmetry": "Au (∥ b)", "relative_intensity": 10, "raman_active": false, "kinetic_energy": "O 61%, Nb 19%"}, {"frequency_cm-1": 256, "symmetry": "Bu (⊥ b)", "relative_intensity": 8, "raman_active": false, "kinetic_energy": "O 70%, Nb 22%", "motion": "bends NbO₆ groups"}, {"frequency_cm-1": 272, "symmetry": "Ag", "relative_intensity": null, "raman_active": true, "kinetic_energy": "O 97%", "motion": "turns NbO₆ groups"}, {"frequency_cm-1": 274, "symmetry": "Au (∥ b)", "relative_intensity": 43, "raman_active": false, "kinetic_energy": "O 70%, Nb 23%", "motion": "bends NbO₆ groups"}, {"frequency_cm-1": 281, "symmetry": "Bg", "relative_intensity": null, "raman_active": true, "kinetic_energy": "O 92%", "motion": "turns NbO₆ groups"}, {"frequency_cm-1": 304, "symmetry": "Au (∥ b)", "relative_intensity": 44, "raman_active": false, "kinetic_energy": "Nb 55%, O 34%", "motion": "bends NbO₆ groups"}, {"frequency_cm-1": 312, "symmetry": "Bu (⊥ b)", "relative_intensity": 74, "raman_active": false, "kinetic_energy": "Nb 54%, O 36%"}, {"frequency_cm-1": 313, "symmetry": "Bu (⊥ b)", "relative_intensity": 49, "raman_active": false, "kinetic_energy": "O 60%, Nb 32%", "motion": "bends NbO₆ groups"}, {"frequency_cm-1": 321, "symmetry": "Bu (⊥ b)", "relative_intensity": 78, "raman_active": false, "kinetic_energy": "O 69%, Nb 26%", "motion": "bends NbO₆ groups"}, {"frequency_cm-1": 342, "symmetry": "Ag", "relative_intensity": null, "raman_active": true, "kinetic_energy": "O 99%", "motion": "bends NbO₆ groups"}, {"frequency_cm-1": 361, "symmetry": "Bu (⊥ b)", "relative_intensity": 3, "raman_active": false, "kinetic_energy": "O 58%, Nb 31%", "motion": "bends NbO₆ groups"}, {"frequency_cm-1": 370, "symmetry": "Bg", "relative_intensity": null, "raman_active": true, "kinetic_energy": "O 99%", "motion": "bends NbO₆ groups"}, {"frequency_cm-1": 374, "symmetry": "Au (∥ b)", "relative_intensity": 1, "raman_active": false, "kinetic_energy": "O 61%, Nb 30%", "motion": "bends NbO₆ groups"}, {"frequency_cm-1": 402, "symmetry": "Bg", "relative_intensity": null, "raman_active": true, "kinetic_energy": "O 99%", "motion": "bends NbO₆ groups"}, {"frequency_cm-1": 413, "symmetry": "Ag", "relative_intensity": null, "raman_active": true, "kinetic_energy": "O 100%", "motion": "bends NbO₆ groups"}, {"frequency_cm-1": 419, "symmetry": "Ag", "relative_intensity": null, "raman_active": true, "kinetic_energy": "O 100%", "motion": "bends NbO₆ groups"}, {"frequency_cm-1": 434, "symmetry": "Au (∥ b)", "relative_intensity": 1, "raman_active": false, "kinetic_energy": "O 85%", "motion": "bends NbO₆ groups"}, {"frequency_cm-1": 447, "symmetry": "Bg", "relative_intensity": null, "raman_active": true, "kinetic_energy": "O 100%", "motion": "bends NbO₆ groups"}, {"frequency_cm-1": 479, "symmetry": "Bu (⊥ b)", "relative_intensity": 7, "raman_active": false, "kinetic_energy": "O 97%", "motion": "stretches Nb–O antisymmetrically"}, {"frequency_cm-1": 488, "symmetry": "Au (∥ b)", "relative_intensity": 82, "raman_active": false, "kinetic_energy": "O 97%", "motion": "stretches Nb–O antisymmetrically"}, {"frequency_cm-1": 494, "symmetry": "Au (∥ b)", "relative_intensity": 27, "raman_active": false, "kinetic_energy": "O 94%", "motion": "stretches Nb–O antisymmetrically"}, {"frequency_cm-1": 499, "symmetry": "Bu (⊥ b)", "relative_intensity": 100, "raman_active": false, "kinetic_energy": "O 98%", "motion": "stretches Nb–O antisymmetrically"}, {"frequency_cm-1": 509, "symmetry": "Bu (⊥ b)", "relative_intensity": 89, "raman_active": false, "kinetic_energy": "O 98%", "motion": "stretches Nb–O antisymmetrically"}, {"frequency_cm-1": 512, "symmetry": "Au (∥ b)", "relative_intensity": 2, "raman_active": false, "kinetic_energy": "O 87%", "motion": "stretches Nb–O antisymmetrically"}, {"frequency_cm-1": 544, "symmetry": "Ag", "relative_intensity": null, "raman_active": true, "kinetic_energy": "O 100%", "motion": "stretches Nb–O antisymmetrically"}, {"frequency_cm-1": 547, "symmetry": "Bg", "relative_intensity": null, "raman_active": true, "kinetic_energy": "O 100%", "motion": "stretches Nb–O antisymmetrically"}, {"frequency_cm-1": 553, "symmetry": "Ag", "relative_intensity": null, "raman_active": true, "kinetic_energy": "O 100%", "motion": "stretches Nb–O antisymmetrically"}, {"frequency_cm-1": 694, "symmetry": "Bg", "relative_intensity": null, "raman_active": true, "kinetic_energy": "O 99%", "motion": "stretches Nb–O antisymmetrically"}, {"frequency_cm-1": 770, "symmetry": "Bg", "relative_intensity": null, "raman_active": true, "kinetic_energy": "O 100%", "motion": "stretches Nb–O symmetrically"}, {"frequency_cm-1": 784, "symmetry": "Ag", "relative_intensity": null, "raman_active": true, "kinetic_energy": "O 100%", "motion": "stretches Nb–O symmetrically"}]}, "ground_state": {"method": "r²SCAN", "program": "our DFT code", "energy_above_hull_meV_per_atom": 0, "magnetic_order_without_4f_moments": "none"}, "notes_on_the_results": {"notes": ["The second strongest line, at 509 cm⁻¹, is 89% as strong as the strongest, so a small error could make them change places.", "The Born charges, as means over directions and each element's atoms, are 2.47 for Sr, 4.66 for Dy, 6.81 for Nb and −2.73 for O. A line's dipole needn't follow from the mean Born charges, since their principal values run from −4.56 to −1.73 for O."]}, "run_times": {"this_property": ["Our DFT code, r²SCAN DFPT Γ-point phonons, permittivity and Born charges with their ground state (20 atoms, 36 k-points, 144-point k-mesh for the field's response in a reduced basis): 8.5 min on 16 vCPUs (AMD EPYC)."]}}